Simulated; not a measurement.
{"formula": "La4SnPTe2", "space_group": "P2/m", "property": "Mössbauer parameters", "of": {"nucleus": "119Sn"}, "method": {"name": "r²SCAN+rVV10", "program": "dft", "known_error": "In our tests its isomer shifts missed 27 measured ones by 0.12 mm/s on average, and its splittings were typically a quarter off, and too large for tin(II)."}, "notes": ["The parameters are for atoms at rest. Velocities are for the γ ray of 23.87 keV. The splitting has the sign of eQVzz, for the excited level's tabulated quadrupole moment Q of −132 mb (Stone, IAEA, INDC(NDS)-0833, 2021).", "The isomer shift is against CaSnO₃ or SnO₂, from the density at the nucleus by a straight line that is fitted to the measured shifts of 27 sites. How well it ranks similar crystals hasn't been tested.", "Spin–orbit coupling is left out, which can move the gradients at and beside Sn and Te. In our tests it moved some heavy elements' by next to nothing, and Bi's in Bi₂Se₃ by over half."], "structure": {"cell": {"a": 7.793, "b": 4.503, "c": 7.912, "beta": 109.15}, "sites": [["La", "2m", 0.2675, 0, 0.7755], ["La", "2n", 0.2535, 0.5, 0.2328], ["Sn", "1a", 0, 0, 0], ["P", "1e", 0.5, 0.5, 0], ["Te", "1f", 0, 0.5, 0.5], ["Te", "1g", 0.5, 0, 0.5]], "relaxed_in": "r²SCAN+rVV10", "starting_structure": "a calculated one from the Alexandria database"}, "values": {"sites": {"Sn": {"isomer_shift_mm_per_s": 2.0, "quadrupole_splitting_mm_per_s": -0.14, "Vzz_1e21_V_per_m2": 1.66, "asymmetry": 0.34, "Vzz_axis": "at 71° to its shortest bond (to La)"}}}, "ground_state": {"method": "r²SCAN+rVV10", "program": "dft", "energy_above_hull_meV_per_atom": 27, "magnetic_order": "none"}, "notes_on_the_results": {"notes": ["By Löwdin's projections, Sn's valence shell holds 1.37 s and 3.23 p electrons, of which the p orbital along the axis of Vzz holds 1.08 electrons, and the two across it 1.07 each on average. These counts move charge from anions to cations, so they compare only between sites with like neighbours, and to about 0.03 electron. In our tests an imbalance of under 0.2 electron followed the gradient poorly. In a few test crystals an s electron was worth about +3.6 mm/s of shift, and a p electron −0.4."]}, "run_times": {"this_property": ["r²SCAN+rVV10 single point with electric field gradients, 2 runs (8 atoms): 22 s (686 k-points) and 36 s (1,458 k-points) on 16 vCPUs (AMD EPYC).", "r²SCAN+rVV10 single point (8 atoms, 336 k-points): 20 s on 16 vCPUs (AMD EPYC).", "Together these used 21 vCPU-minutes."]}}